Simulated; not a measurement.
{"formula": "Ag2BeSiO4", "space_group": "Pca2_1", "property": "orbital make-up of the electronic states", "method": {"name": "r²SCAN, with Löwdin's projections of the states", "program": "our DFT code", "known_error": "In our tests on 61 crystals, our DFT code and VASP agreed within 0.05 eV on a centre and 1 point on a share nine times in ten, but another choice of orbitals often changes a share by 10 to 60% of itself, and typically moves a centre by 0.1 eV, or by 0.3 for an early metal's d and 0.7 for a metal's p."}, "notes": ["Our DFT code projects the states on free atoms' orbitals, made orthogonal by Löwdin's method, and our own script averages over energy, so counts and shares are approximate.", "A shell's centre is the mean energy of the middle 80% of its filled states, over all its element's atoms, and its marks are the means around their 10% and 90% points. Its count includes its share of the bonds, so a formally empty shell has one too.", "What a shell has below the lowest energy that is counted, as in the 2s bands of N, O and F, is left out, so its count can be short.", "Energies are from the valence-band top, and states are counted down to −12 eV. A shell may have gaps between its marks, so its centre is a mean and needn't be a level. Weight in a distant band can pull a mark far out, and the centre too.", "The shares of the highest filled and the lowest empty state are means over any states that are degenerate with them. Those within 0.3 eV can differ, since a flatter band nearby can outweigh that state.", "The remaining notes are on the crystal's structure and ground state.", "r²SCAN puts Cu's and Ag's filled d levels too high, so such a compound's gap is typically 0.8 to 1.5 eV too narrow, and can close."], "caution": "Some of these results are doubtful; see the notes after them.", "values": {"filled_shells": {"Ag 4d": {"electrons_per_atom": 9.9, "centre_eV": -2.04, "lower_mark_eV": -3.7, "upper_mark_eV": -0.7}, "Si 3p": {"electrons_per_atom": 1.0, "centre_eV": -5.35, "lower_mark_eV": -6.4, "upper_mark_eV": -2.6}, "O 2p": {"electrons_per_atom": 5.1, "centre_eV": -3.71, "lower_mark_eV": -6.6, "upper_mark_eV": -0.9}}, "shares_within_0.3_eV_of_the_valence_band_top_percent": {"Ag 4d": 50, "O 2p": 46, "the rest": 3}, "shares_within_0.3_eV_of_the_conduction_band_bottom_percent": {"O 2p": 15, "Ag 4d": 5, "the rest": 80}, "shares_of_the_highest_filled_state_percent": {"O 2p": 54, "Ag 4d": 43, "the rest": 2}, "shares_of_the_lowest_empty_state_percent": {"O 2p": 13, "Ag 4d": 6, "the rest": 81}}, "structure": {"cell": {"a": 10.041, "b": 4.912, "c": 14.408}, "sites": [["Ag", "4a", 0.0056, 0.0174, 0], ["Ag", "4a", 0.0073, 0.5003, 0.3813], ["Ag", "4a", 0.2433, 0.0108, 0.6297], ["Ag", "4a", 0.2401, 0.5018, 0.7493], ["Be", "4a", 0.0053, 0.0327, 0.2505], ["Be", "4a", 0.2393, 0.4909, 0.5057], ["Si", "4a", 0.0095, 0.5334, 0.1312], ["Si", "4a", 0.2435, -0.0077, 0.8766], ["O", "4a", 0.0078, 0.7884, 0.6554], ["O", "4a", 0.0079, 0.2879, 0.7258], ["O", "4a", 0.1046, 0.3717, 0.5564], ["O", "4a", 0.1145, 0.8709, 0.821], ["O", "4a", 0.1496, 0.1018, 0.2996], ["O", "4a", 0.1578, 0.5905, 0.0876], ["O", "4a", 0.1959, 0.2441, 0.9434], ["O", "4a", 0.1938, 0.7468, 0.4393]], "relaxed_in": "r²SCAN", "starting_structure": "a calculated one from the Materials Project"}, "ground_state": {"method": "r²SCAN", "program": "our DFT code", "energy_above_hull_meV_per_atom": 26, "magnetic_order": "none"}, "notes_on_the_results": {"notes": ["The rest of the states lies in shells that aren't named, such as most elements' outer s, or in no orbital, as between the atoms. At the conduction-band bottom it is so large that the named shells are a poor description. Most metals' empty p shells aren't projected on, so their neighbours' counts and shares take in part of that weight."]}, "run_times": {"this_property": ["Our DFT code, r²SCAN single point with density of states (64 atoms, 45 k-points, 264-point k-mesh for the density of states): 6.0 min on 16 vCPUs (AMD EPYC)."]}}